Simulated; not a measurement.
{"formula": "Ga2S3", "space_group": "R-3m", "property": "surface energy and band edges", "of": {"face": "(0 1 -1 2)", "termination": "S, with Ga at 0.73 Å beneath it as cut"}, "method": {"name": "r²SCAN+rVV10 on a slab", "program": "dft"}, "notes": ["The cut breaks 12.6 Ga–S (2.33 to 2.65 Å) bonds per nm², for the two new faces together.", "The slab is bare and stoichiometric. A learned potential (PET-OMat) chose its cut and starting positions, from which r²SCAN+rVV10 relaxed it, with its middle held."], "caution": "Some of these results are doubtful; see the notes after them.", "values": {"surface_energy_J_per_m2": null, "ionisation_energy_eV": null, "electron_affinity_eV": null}, "structure": {"cell": {"a": 3.527, "c": 26.258}, "sites": [["Ga", "6c", 0, 0, 0.3979], ["S", "3a", 0, 0, 0], ["S", "6c", 0, 0, 0.2256]], "relaxed_in": "r²SCAN+rVV10", "starting_structure": "a calculated one from the Materials Cloud three-dimensional crystals database, as copied in the data set Massive Atomic Diversity", "slab": {"atoms": 40, "thickness_A": 23.8, "surface_cell": {"a": 3.53, "b": 8.99, "gamma": 90.0}}}, "ground_state": {"method": "r²SCAN+rVV10", "program": "dft", "energy_above_hull_meV_per_atom": 144, "magnetic_order": "none"}, "notes_on_the_results": {"notes": ["More than 3.5 Å below the face, neighbouring atoms move 0.9 Å against each other as the slab relaxes, so it may no longer be a piece of this crystal. So its figures are unreliable, and none is given as a value.", "The remaining notes are on the crystal's structure and ground state.", "The crystal lies 144 meV per atom above another structure of this formula, a measured one (COD 8101056) in space group Cc.", "At its size, the gap in r²SCAN+rVV10 is typically 20 to 40% too narrow, by our tests, and can be under half the real one."], "on_the_method": {"known_error": "None applies, since it gives no value."}}, "run_times": {"this_property": ["The learned potential PET-OMat, first guess at the structure, which DFT may not use (5 atoms): 9 s on 4 vCPUs (AMD EPYC).", "The learned potential PET-OMat, screening and relaxations of candidate slabs, 3 runs (at most 128 atoms): from 49 s (1 face) to 2.4 min (14 faces) on 16 vCPUs (Intel Xeon), summing to 4.5 min.", "r²SCAN+rVV10 relaxation in a fixed cell (10 atoms, 49 k-points, cell with vacuum, 2 steps): 9 s on 4 vCPUs (AMD EPYC).", "r²SCAN+rVV10 relaxation in a fixed cell, 5 runs (cell with vacuum): from 7 s (15 atoms, 49 k-points, 2 steps) to 39 s (40 atoms, 21 k-points, 7 steps) on 16 vCPUs (AMD EPYC), summing to 2.1 min.", "r²SCAN+rVV10 single point, 7 runs: from 7 s (5 atoms, 256 k-points) to 30 s (30 atoms, 10 k-points, cell with vacuum) on 4 vCPUs (AMD EPYC), summing to 96 s.", "r²SCAN+rVV10 single point, 4 runs (cell with vacuum): from 15 s (30 atoms, 24 k-points) to 28 s (40 atoms, 32 k-points) on 16 vCPUs (AMD EPYC), summing to 81 s.", "r²SCAN+rVV10 single point with band energies, 3 runs (cell with vacuum): from 9 s (15 atoms, 64 k-points, bands at 19 k-points) to 47 s (40 atoms, 32 k-points, bands at 28 k-points) on 16 vCPUs (AMD EPYC), summing to 92 s.", "r²SCAN+rVV10 single point with band energies, 2 runs (5 atoms, bands at 1 k-point): 6 s (169 k-points) and 6 s (256 k-points) on 4 vCPUs (AMD EPYC).", "HSE06 single point with band energies (5 atoms, 169 k-points, bands at 2 k-points): 15 s on 16 vCPUs (AMD EPYC).", "HSE06 single point, 2 runs (cell with vacuum): 20 s (10 atoms, 25 k-points) and 9.3 min (30 atoms, 10 k-points) on 16 vCPUs (AMD EPYC).", "Together these used 5.3 vCPU-hours.", "These runs were for 3 cuts of its faces together."]}}